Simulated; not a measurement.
{"material": "amorphous SiO₂/largely crystalline HfO₂ with an oxide layer of 75% Ga and 25% Sn", "family": "dipole layers between amorphous silica and largely crystalline hafnia", "design": {"dopant": "Ga", "codopant": "Sn", "share": 25}, "added_cations_1e14_per_cm2": {"Ga": 5.44, "Sn": 1.81}, "method": "Learned potentials made this structure. NEP89 quenched the two films, and PET-MAD relaxed them, and then, with every mass set to 25 u, melted the middle of the stack at 5000 K, held it at 3200 K for 4.5 ps, cooled it to 1400 K in 9 ps and then to 100 K, and relaxed it. r²SCAN at 500 eV (PAW, Γ point, dipole correction) then relaxed it for up to 12 steps, towards 0.12 eV/Å. Atoms tagged 0 stayed where the potentials put them, and those tagged 2 moved as one body. The undoped stacks' and crystalline oxides' values were calculated beforehand in the DFT code, with the same PAW files. A threshold shift is the vacuum step of a blank, which is the same stack with a layer of HfO₂, less this stack's.", "check_against_measurements": "This method missed its check: for six elements, differences between mean shifts were 0.32 V off, where 0.25 was allowed and predicting no change gives 0.44. That supports a large change's direction, and not its size. The other quantities are unchecked. No measured shift was compared for Ga. No measured shift was compared for Sn.", "limits": "There is no silicon channel, gate metal or fixed charge, and the layer was put at the interface by hand. The potentials have no explicit long-range electrostatics. PET-MAD's energies favour large dipoles more than r²SCAN's do, so it probably exaggerates differences between layers. The slab's free faces can set its gap. The melt's height is fixed by an assumed volume for each oxide, which the added thickness mostly repeats.", "note": "This is one small glass. Its step scatters from glass to glass by 0.6 to 1.2 V, depending on the layer, so only the mean of many is a prediction. A state's shares are as the DFT code divides it among the atoms, and another division would give other shares.", "zero_of_the_shifts": "The blank only adds HfO₂ to HfO₂, which should shift nothing, yet its vacuum step lies 0.26 ± 0.05 V from that of the stack with no layer, for an unknown cause. So the zero of these shifts is unsure by about that much, and those from the blank were mostly more negative than the measured ones.", "threshold_shift_of_all_cells_V": {"mean": 0.078, "standard_error": 0.067, "cells": 119, "mean_from_the_stack_with_no_layer": 0.344}, "r2SCAN": {"vacuum_step_hafnia_less_silica_eV": -1.536, "slab_gap_eV": 2.438, "highest_filled_state_shares": {"O": 0.94, "Si": 0.0, "Hf": 0.05, "Sn": 0.0, "Ga": 0.0}, "lowest_empty_state_shares": {"O": 0.55, "Si": 0.01, "Hf": 0.04, "Sn": 0.38, "Ga": 0.02}, "threshold_shift_V": -0.104, "largest_force_left_eV_per_angstrom": 0.109, "dopants": {"Ga": {"effective_coordination_number": 3.9, "oxygen_bond_angstrom": 1.851, "share_of_its_oxygens_on_Si": 0.29, "share_of_its_oxygens_on_Hf": 0.47}, "Sn": {"effective_coordination_number": 4.62, "oxygen_bond_angstrom": 2.018, "share_of_its_oxygens_on_Si": 0.38, "share_of_its_oxygens_on_Hf": 0.5}}, "Si_O_Si_bridges": 44, "oxygens_on_one_Si": 8, "O_O_bonds": 0}, "HSE06_on_that_structure": {"vacuum_step_hafnia_less_silica_eV": -1.604, "slab_gap_eV": 3.466}, "structure_from_the_learned_potentials": {"cell_angstrom": [10.5, 10.5, 29.0], "elements": "O O Si O Si O Si O O O O Si O Si O O Si O O O O O O Si O O O O Si O O O Si Si Si O O Si O O Si O Si O O Si Si O O Si O Si Si O Si Si O O O O O O O O O O O Si O O Si Si O O Hf Hf O O O Hf Hf O O O O Hf Hf O Hf O Hf Hf O O O O O O O Hf Hf O O O O O O O O O Hf Hf O O O Hf Hf O O Hf O Hf O O O O Hf O Hf Hf O Hf Hf O O O O O Hf O Hf O O O O O O O Sn O O O Sn Ga Ga Ga O O O O Ga O Ga Ga O", "tags": "000011001110110101010000001100001000010110110011101011110100011001001010111221221112122122212111212211112111122112121222212221112221122212121221111111111111111111111", "positions_angstrom": [[2.664, 7.051, 7.651], [5.564, 3.476, 8.122], [6.219, 0.589, 7.152], [2.446, 10.055, 9.062], [5.475, 4.095, 11.843], [5.864, 0.162, 12.918], [6.163, 3.412, 6.621], [1.375, 8.033, 5.618], [1.176, 0.725, 15.217], [6.896, 6.697, 10.241], [0.128, 6.901, 12.347], [8.824, 4.387, 7.44], [5.207, 5.707, 11.89], [8.265, 2.812, 11.965], [7.292, 1.156, 8.264], [2.228, 3.433, 19.562], [5.41, 6.345, 6.128], [4.226, 7.155, 9.946], [6.736, 7.254, 5.819], [9.676, 0.079, 9.413], [0.376, 8.959, 7.869], [8.032, 5.595, 8.119], [9.531, 3.603, 8.68], [0.558, 3.048, 8.702], [3.46, 4.846, 8.7], [6.916, 9.828, 6.418], [8.102, 2.062, 13.411], [7.087, 3.874, 11.689], [0.179, 8.973, 6.271], [4.008, 6.889, 5.434], [3.392, 2.081, 8.722], [5.607, 4.732, 5.804], [1.613, 6.132, 12.219], [7.649, 8.38, 6.61], [3.836, 6.4, 8.578], [9.908, 4.815, 6.299], [5.872, 1.86, 6.155], [2.05, 1.027, 13.885], [5.21, 6.528, 7.727], [0.646, 8.879, 10.528], [0.802, 3.231, 11.868], [7.77, 8.082, 8.22], [5.479, 6.977, 10.954], [9.485, 6.921, 9.871], [9.162, 8.438, 5.972], [3.307, 0.58, 8.1], [8.052, 6.817, 9.156], [2.621, 10.301, 13.012], [2.294, 3.65, 16.412], [0.934, 4.253, 6.193], [5.032, 3.566, 13.289], [4.21, 3.451, 8.986], [8.136, 0.623, 9.631], [1.298, 2.053, 12.875], [0.684, 9.798, 9.21], [6.698, 9.575, 11.927], [0.987, 2.714, 5.572], [4.672, 3.45, 10.571], [1.383, 4.032, 7.723], [1.86, 5.415, 5.56], [4.829, 0.07, 7.848], [1.056, 2.938, 10.253], [7.17, 10.038, 10.439], [2.594, 0.757, 6.645], [7.766, 3.491, 6.64], [9.721, 3.515, 12.032], [0.278, 0.039, 5.764], [2.464, 6.873, 6.031], [5.653, 8.345, 11.808], [0.528, 1.597, 7.953], [0.247, 7.34, 10.765], [1.073, 1.298, 6.424], [4.772, 3.402, 19.805], [4.28, 5.464, 17.967], [8.61, 5.15, 19.397], [2.398, 8.725, 23.145], [0.928, 8.728, 21.752], [1.931, 1.58, 17.761], [8.898, 8.736, 21.545], [2.4, 1.723, 23.145], [8.718, 8.736, 19.476], [9.882, 10.448, 19.938], [4.35, 5.817, 15.231], [1.252, 10.476, 23.566], [9.912, 1.699, 17.785], [2.399, 5.221, 23.143], [10.316, 3.474, 22.03], [2.257, 0.051, 19.948], [7.653, 5.226, 23.129], [3.697, 6.974, 23.515], [5.062, 6.975, 22.039], [3.273, 1.643, 19.476], [3.696, 10.474, 23.52], [7.52, 3.481, 19.628], [1.851, 9.156, 17.748], [6.967, 5.253, 17.79], [8.899, 1.725, 21.547], [9.495, 4.577, 17.557], [0.931, 5.224, 21.746], [5.06, 10.475, 22.042], [3.067, 5.347, 19.56], [9.363, 10.22, 15.358], [4.826, 0.037, 19.839], [1.475, 5.352, 18.161], [3.644, 8.729, 21.559], [4.744, 8.694, 18.017], [10.01, 6.994, 19.562], [7.44, 10.377, 19.493], [6.804, 10.116, 15.86], [6.174, 8.726, 21.746], [5.063, 3.474, 22.039], [0.772, 3.383, 18.088], [10.069, 3.485, 19.844], [6.176, 1.723, 21.753], [1.611, 4.525, 12.4], [10.318, 6.975, 22.028], [3.265, 8.962, 19.446], [8.949, 6.978, 23.497], [6.506, 10.473, 23.564], [7.651, 8.726, 23.131], [8.902, 5.227, 21.544], [5.861, 6.961, 18.426], [1.252, 3.475, 23.566], [8.948, 10.478, 23.508], [3.648, 1.722, 21.559], [5.141, 3.39, 16.265], [0.607, 0.195, 17.019], [2.188, 7.239, 19.485], [7.654, 1.724, 23.135], [10.314, 10.478, 22.032], [3.696, 3.471, 23.515], [5.998, 10.411, 18.072], [8.645, 1.635, 19.395], [6.176, 5.226, 21.745], [6.507, 3.479, 23.56], [1.255, 6.972, 23.561], [4.682, 6.92, 19.996], [8.947, 3.477, 23.5], [0.898, 7.354, 17.862], [3.648, 5.221, 21.559], [5.96, 3.364, 18.188], [0.93, 1.726, 21.75], [6.508, 6.977, 23.559], [7.08, 1.724, 17.918], [9.853, 8.98, 17.675], [8.259, 1.82, 10.695], [1.603, 6.414, 10.565], [2.102, 6.894, 16.155], [8.392, 8.714, 16.189], [7.984, 9.358, 12.91], [2.703, 6.853, 13.099], [7.348, 4.799, 14.914], [7.751, 0.357, 14.219], [5.576, 4.454, 14.78], [3.058, 5.312, 16.476], [3.352, 7.348, 14.696], [3.531, 1.417, 14.647], [7.232, 8.497, 17.828], [7.443, 6.904, 19.723], [4.35, 8.804, 14.906], [8.311, 5.277, 16.293], [9.16, 6.912, 16.186], [4.275, 10.167, 13.771], [3.58, 2.291, 16.267], [4.505, 1.48, 17.76]]}, "structure_after_r2SCAN": {"cell_angstrom": [10.5, 10.5, 29.0], "elements": "O O Si O Si O Si O O O O Si O Si O O Si O O O O O O Si O O O O Si O O O Si Si Si O O Si O O Si O Si O O Si Si O O Si O Si Si O Si Si O O O O O O O O O O O Si O O Si Si O O Hf Hf O O O Hf Hf O O O O Hf Hf O Hf O Hf Hf O O O O O O O Hf Hf O O O O O O O O O Hf Hf O O O Hf Hf O O Hf O Hf O O O O Hf O Hf Hf O Hf Hf O O O O O Hf O Hf O O O O O O O Sn O O O Sn Ga Ga Ga O O O O Ga O Ga Ga O", "tags": "000011001110110101010000001100001000010110110011101011110100011001001010111221221112122122212111212211112111122112121222212221112221122212121221111111111111111111111", "positions_angstrom": [[2.664, 7.051, 7.651], [5.564, 3.476, 8.122], [6.219, 0.589, 7.152], [2.446, 10.055, 9.062], [5.5, 4.075, 11.746], [5.901, 0.218, 12.679], [6.163, 3.412, 6.621], [1.375, 8.033, 5.618], [1.225, 0.381, 14.852], [6.836, 6.692, 10.198], [0.192, 6.885, 12.341], [8.824, 4.387, 7.44], [5.227, 5.68, 11.87], [8.267, 2.847, 11.877], [7.292, 1.156, 8.264], [2.129, 3.303, 19.148], [5.41, 6.345, 6.128], [4.18, 7.151, 9.955], [6.736, 7.254, 5.819], [9.718, 0.082, 9.414], [0.376, 8.959, 7.869], [8.032, 5.595, 8.119], [9.531, 3.603, 8.68], [0.558, 3.048, 8.702], [3.46, 4.846, 8.7], [6.916, 9.828, 6.418], [8.091, 2.175, 13.369], [7.101, 3.885, 11.516], [0.179, 8.973, 6.271], [4.008, 6.889, 5.434], [3.392, 2.081, 8.722], [5.607, 4.732, 5.804], [1.64, 6.08, 12.105], [7.649, 8.38, 6.61], [3.836, 6.4, 8.578], [9.908, 4.815, 6.299], [5.872, 1.86, 6.155], [2.033, 0.86, 13.548], [5.21, 6.528, 7.727], [0.658, 8.84, 10.518], [0.784, 3.229, 11.805], [7.77, 8.082, 8.22], [5.442, 6.964, 10.943], [9.412, 6.929, 9.931], [9.162, 8.438, 5.972], [3.307, 0.58, 8.1], [8.022, 6.814, 9.152], [2.651, 10.251, 12.557], [2.306, 3.5, 15.98], [0.934, 4.253, 6.193], [5.06, 3.471, 13.148], [4.21, 3.451, 8.986], [8.168, 0.591, 9.588], [1.191, 1.967, 12.727], [0.71, 9.776, 9.212], [6.718, 9.544, 11.799], [0.987, 2.714, 5.572], [4.651, 3.421, 10.544], [1.383, 4.032, 7.723], [1.86, 5.415, 5.56], [4.829, 0.07, 7.848], [1.088, 2.937, 10.221], [7.211, 9.949, 10.316], [2.594, 0.757, 6.645], [7.766, 3.491, 6.64], [9.71, 3.569, 11.93], [0.278, 0.039, 5.764], [2.464, 6.873, 6.031], [5.633, 8.343, 11.778], [0.528, 1.597, 7.953], [0.223, 7.313, 10.752], [1.073, 1.298, 6.424], [4.674, 3.226, 19.401], [4.229, 5.25, 17.582], [8.532, 5.028, 18.966], [2.276, 8.573, 22.7], [0.806, 8.576, 21.307], [1.808, 1.458, 17.379], [8.777, 8.584, 21.099], [2.278, 1.571, 22.7], [8.602, 8.582, 19.038], [9.764, 10.306, 19.496], [4.38, 5.834, 15.006], [1.131, 10.324, 23.121], [9.805, 1.589, 17.352], [2.277, 5.069, 22.698], [10.194, 3.322, 21.584], [2.153, -0.107, 19.504], [7.531, 5.075, 22.684], [3.575, 6.822, 23.07], [4.94, 6.824, 21.594], [3.168, 1.49, 19.037], [3.574, 10.322, 23.075], [7.438, 3.358, 19.217], [1.77, 8.991, 17.328], [6.939, 5.129, 17.355], [8.777, 1.574, 21.102], [9.448, 4.444, 17.124], [0.809, 5.072, 21.301], [4.938, 10.323, 21.597], [2.963, 5.21, 19.134], [9.31, 10.211, 15.107], [4.71, -0.102, 19.389], [1.426, 5.205, 17.663], [3.523, 8.577, 21.114], [4.67, 8.531, 17.59], [9.894, 6.817, 19.114], [7.332, 10.191, 19.0], [6.739, 10.038, 15.541], [6.053, 8.575, 21.301], [4.941, 3.323, 21.594], [0.699, 3.235, 17.673], [9.974, 3.352, 19.404], [6.055, 1.572, 21.308], [1.618, 4.485, 12.386], [10.196, 6.824, 21.583], [3.165, 8.801, 19.005], [8.828, 6.827, 23.052], [6.384, 10.322, 23.119], [7.53, 8.575, 22.686], [8.781, 5.076, 21.099], [5.773, 6.801, 17.989], [1.13, 3.324, 23.121], [8.826, 10.326, 23.062], [3.527, 1.57, 21.114], [5.208, 3.289, 15.879], [0.53, 0.047, 16.65], [2.066, 7.08, 19.051], [7.532, 1.572, 22.69], [10.192, 10.326, 21.587], [3.575, 3.319, 23.07], [5.888, 10.267, 17.599], [8.545, 1.488, 18.946], [6.055, 5.075, 21.3], [6.386, 3.327, 23.115], [1.133, 6.821, 23.115], [4.566, 6.78, 19.551], [8.825, 3.325, 23.055], [0.792, 7.208, 17.409], [3.527, 5.07, 21.114], [5.902, 3.258, 17.826], [0.809, 1.575, 21.305], [6.386, 6.826, 23.114], [6.978, 1.596, 17.517], [9.771, 8.858, 17.292], [8.265, 1.734, 10.718], [1.507, 6.315, 10.457], [2.055, 6.794, 15.747], [8.375, 8.593, 15.762], [7.978, 9.342, 12.818], [2.831, 6.832, 12.808], [7.329, 5.008, 14.479], [7.708, 0.424, 14.035], [5.602, 4.508, 14.528], [2.98, 5.197, 16.09], [3.369, 7.347, 14.444], [3.511, 1.31, 14.246], [7.171, 8.272, 17.332], [7.319, 6.764, 19.317], [4.326, 8.829, 14.602], [8.343, 5.229, 15.881], [9.274, 6.835, 15.8], [4.274, 10.128, 13.396], [3.644, 2.228, 15.811], [4.406, 1.336, 17.305]]}, "run_times": ["melt and quench of 2 cells with the learned potential PET-MAD, 64 runs (165 atoms): 4,170 to 7,216 s each on 4 vCPUs (AMD EPYC).", "r²SCAN relaxation, 128 runs (165 atoms): 129 to 1,462 s each on 16 vCPUs (AMD EPYC, Intel Xeon).", "HSE06 single point, 4 runs (165 atoms): 573 to 1,313 s each on 16 vCPUs (AMD EPYC, Intel Xeon)."]}